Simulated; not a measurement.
{"formula": "SrCuIrO6", "space_group": "C2", "property": "relaxed structure and formation energy", "method": {"name": "r²SCAN", "program": "The DFT code, and the DFT code for spin–orbit coupling, in r²SCAN's locally collinear form", "known_error": "On oxides and halides in our tests, it missed measured formation enthalpies by 0.07 eV per atom and volumes by 1% on average. Its competing phases and elements may have used any of our builds. Put on one zero, their energies agreed within 0.13 meV per atom in nine of ten, but about one magnetic run in fifty ended in another state."}, "notes": ["A learned potential took the relaxation's first steps, and DFT finished it. No distortion of lower symmetry was looked for, except any that an order of spins or orbitals brings, so the crystal may be unstable against one.", "The values with spin–orbit coupling rest on a further run, with no atom moved and the spins started along c. All the others leave it out.", "The hull is built from a list of measured and predicted phases of these elements, in the same method. Most of those were relaxed by a learned potential and then loosely by DFT, which in a few left the potential's cell as it was.", "In our tests the cohesive energies of 22 transition metals missed by 0.4 eV per atom on average, and a compound carries its elements' errors in proportion.", "A label such as O1 counts that element's sites, in the structure's order.", "The formation energy is relative to fcc Sr (ferromagnetic in r²SCAN, unlike the real metal; the moments lower that metal by about 8 meV per Sr atom), fcc Cu, fcc Ir and O₂ molecules.", "Our list of phases has no other structure of this formula, so none was compared.", "r²SCAN binds monovalent Cu in oxides too weakly against divalent Cu and the metal, by about 0.1 eV for each Cu atom in our test against measurement. So it makes Cu₂O unstable against CuO and Cu, though the real one is stable.", "Its gap is called direct or indirect in the zone of the magnetic cell, which is twice as large as the crystal's primitive cell and folds its bands.", "The magnetic orders were compared without spin–orbit coupling, which is strong on Ir, and can change which is lowest.", "r²SCAN can choose the wrong magnetic order, or give one to a crystal that really has none."], "caution": "Some of these results are doubtful; see the notes after them.", "structure": {"cell": {"a": 5.431, "b": 8.54, "c": 5.273, "beta": 94.79}, "sites": [["Sr", "2a", 0, 0, 0], ["Cu", "2b", 0, 0.6964, 0.5], ["Ir", "2b", 0, 0.3525, 0.5], ["O", "4c", 0.123, 0.5351, 0.6957], ["O", "4c", 0.158, 0.2349, 0.7426], ["O", "4c", 0.1948, 0.8456, 0.673]], "relaxed_in": "r²SCAN", "before_relaxation": {"source": "a calculated one from the Alexandria database", "space_group": "C2", "cell": {"a": 5.497, "b": 8.71, "c": 5.3, "beta": 94.34}, "sites": [["Sr", "2a", 0, 0, 0], ["Cu", "2b", 0, 0.6927, 0.5], ["Ir", "2b", 0, 0.35, 0.5], ["O", "4c", 0.1208, 0.5307, 0.698], ["O", "4c", 0.1559, 0.2299, 0.7426], ["O", "4c", 0.1939, 0.843, 0.6737]]}}, "values": {"formation_energy_eV_per_atom": -1.201, "energy_above_hull_meV_per_atom": 83, "cohesive_energy_eV_per_atom": 4.52, "band_gap_eV": 0.54, "gap_is_direct": false, "least_direct_gap_eV": 0.58, "density_g_per_cm3": 5.99, "volume_Å3_per_atom": 13.54, "magnetic_order": "antiferromagnetic", "kind_of_order_is_decided_in_this_method": true, "net_moment_μB_per_formula_unit": 0.0, "formation_energy_with_spin_orbit_eV_per_atom": -1.21, "band_gap_with_spin_orbit_eV": 0.45, "dimensions_of_bonding": 3, "is_polar": true, "nearest_neighbours_Å": {"Ir–O": 1.79, "Cu–O": 1.81, "Sr–O": 2.48}, "neighbours": {"Sr": "8 O (6 at 2.48 to 2.61 and 2 at 3.16 Å) [2 more O at 3.74 Å]", "Cu": "6 O (2 at 1.81, 2 at 1.85 and 2 at 2.36 Å)", "Ir": "6 O (2 at 1.79 and 4 at 1.96 Å) [IrO₆ octahedron, angles 74 to 112°]", "O1": "1 Cu at 1.81 Å, 1 Ir at 1.96 Å (Cu–O–Ir 102°) and 1 Sr at 2.51 Å", "O2": "1 Ir at 1.79 Å, 1 Cu at 2.36 Å and 2 Sr at 2.61 and 3.16 Å", "O3": "1 Cu at 1.85 Å, 1 Ir at 1.96 Å (Cu–O–Ir 105°) and 1 Sr at 2.48 Å"}, "shortest_distances_of_other_pairs_Å": {"Cu–Ir": 2.94, "Sr–Cu": 3.7, "Sr–Ir": 3.84}, "lowest_mixture_of_other_formulas": [{"formula": "Sr4Ir6O19", "space_group": "I23", "share_of_atoms": 0.439, "formation_energy_eV_per_atom": -1.56, "structure_is_from": "Alexandria"}, {"formula": "SrCu2O4", "space_group": "I4_1/a", "share_of_atoms": 0.353, "formation_energy_eV_per_atom": -1.467, "structure_is_by_analogy": true}, {"formula": "O2", "space_group": "C2/m", "share_of_atoms": 0.116, "formation_energy_eV_per_atom": -0.028, "structure_is_from": "the Materials Project"}, {"formula": "CuIr2O6", "space_group": "P4_2/mnm", "share_of_atoms": 0.091, "formation_energy_eV_per_atom": -0.84, "structure_is_by_analogy": true}], "energy_above_that_mixture_meV_per_atom": 83}, "notes_on_the_results": {"notes": ["Through its 8 O, Sr shares edges with 2 Cu and 2 Ir, and corners with 4 Sr, 4 Cu and 4 Ir. Through its 6 O, Cu shares edges with 2 Sr and 3 Ir, and corners with 4 Sr. Through its 6 O, Ir shares edges with 2 Sr and 3 Cu, and corners with 4 Sr.", "Without a U, the gap in r²SCAN of a compound with moments on an open d shell can be several times too narrow.", "The two runs' gaps are 0.47 eV with the coupling and 0.55 eV without it, and the gap that is given adds that change to the ground state's own. The spins' common axis was held where it started, and another may be lower in energy.", "With spin–orbit coupling, Ir's spin density can point many ways within each atom, and r²SCAN has no unique form for that. The run with it takes the locally collinear form, which follows the spin's direction at each point. The gap and Ir's spin can depend strongly on that choice, and on the code. The projected form, which is the DFT code's default and takes only the spin along one axis, tends to give narrower gaps, and the multicollinear form wider ones. None is known to be the most accurate. We haven't tested this form's energies or densities of states against another code."]}, "run_times": {"relaxation_and_ground_state": ["The learned potential PET-MAD, first guess at the structure, which DFT may not use (9 atoms): 13 s on 4 vCPUs (AMD EPYC).", "r²SCAN single point, 6 runs (9 atoms): from 12 s (180 k-points, light settings) to 21 s (192 k-points, spin-polarised, light settings) on 4 vCPUs (AMD EPYC), summing to 1.7 min.", "r²SCAN single point, 9 runs (spin-polarised): from 10 s (18 atoms, 96 k-points, light settings) to 34 s (18 atoms, 150 k-points) on 16 vCPUs (AMD EPYC), summing to 2.5 min.", "r²SCAN relaxation, 2 runs (spin-polarised): 17 s (9 atoms, 180 k-points, 9 steps) and 32 s (18 atoms, 96 k-points, 7 steps) on 16 vCPUs (AMD EPYC).", "r²SCAN single point with band energies, 3 runs (18 atoms, 150 k-points, spin-polarised): from 39 s (bands at 15 k-points) to 93 s (bands at 300 k-points) on 16 vCPUs (AMD EPYC), summing to 2.9 min.", "r²SCAN single point with band energies (18 atoms, 60 k-points, bands at 15 k-points, spin-polarised): 2.1 min on 4 vCPUs (Intel Xeon).", "r²SCAN+SOC single point with band energies (18 atoms, 60 k-points, bands at 15 k-points, with a search for the band edges over many further k-points): 8.5 min on 16 vCPUs (Intel Xeon).", "Together these used 4.2 vCPU-hours."]}}